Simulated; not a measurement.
{"reaction": "Ru(dmpd)2 + H2 → Ru(dmpd)H + Hdmpd", "what": "Exchange of dmpd in bis(2,4-dimethylpentadienyl)ruthenium with H2, in the gas", "ligands": {"dmpd": "2,4-dimethylpentadienyl"}, "about": "Each species is calculated as one uncharged molecule in vacuum, in its lowest form found, whatever its form in a real solid, liquid or vapour. Molecules are chosen to fill series, and some have never been made.", "series": ["Exchange of X in Ru(dmpd)X with H2, in the gas", "Exchange of X in RuX2 with H2, in the gas", "Exchange of dmpd in Ru(dmpd)Z with H2, in the gas"], "method": {"program": "The DFT code, in Gaussian basis sets, with all electrons and scalar relativity (X2C).", "structures": "Shapes, conformers and spins were searched with the learned potential OrbMol-v2. The lowest few of each spin were then relaxed in PBE0-D3(BJ), which also gave the harmonic vibrations. That used x2c-TZVPPall on C and H, and the energies' basis on other atoms.", "energies": "Single points on those structures, each with a search for lower electronic states, in x2c-TZVPPall (quadruple zeta from K on) with added diffuse functions, and with no counterpoise correction. Open shells are unrestricted, and so is a singlet where that lowers it. Each species has the spin that is lowest in ωB97M-V, which is the main method. ωB97M(2) is a double hybrid. Its second-order term can fail badly for a partly filled d shell, above all in the first row.", "CCSD(T)": "On restricted Hartree–Fock orbitals, in x2c-TZVPPall, plus MP2's change on going to x2c-QZVPPall with added diffuse functions. Hf to Hg instead have cc-pwCVTZ-PP and cc-pwCVQZ-PP, with core potentials. The valence is correlated, with any shells just under it, and the rest is frozen. It isn't extrapolated to a complete basis.", "thermal_terms": "An ideal gas at 1 bar, of rigid rotors with PBE0-D3(BJ)'s unscaled harmonic vibrations. The entropy of modes under about 100 cm⁻¹ is damped by Grimme's formula. Only one conformer counts, so entropies and free energies of floppy molecules are rough. All the methods share these terms, and the spin–orbit shift.", "charges_and_bond_orders": "Intrinsic charges and spin populations come from the DFT code's own form of intrinsic atomic orbitals, and bond orders are Wiberg–Mayer indices in similar orbitals.", "spin_orbit_coupling": "Its shift is that of self-consistent two-component PBE0, in a triple-zeta basis with spin–orbit core potentials on heavy atoms. A light degenerate radical has its first-order lowering instead, and a free F, Cl or Br atom has its hydride's shift plus that lowering (an atom's from the DFT code's built-in PBE atom)."}, "check_against_measurements": "This reaction counts as unchecked, as the check had too few cases like it. On 30 measured exchange enthalpies (nearly all the mean, per ligand, of replacing all of a centre's halides, methyls or hydrides with HF or water), ωB97M-V is off by a mean of 5 kJ/mol (11%), and passes the marks that were set beforehand.", "check_of_the_search": "Of 139 random reactions that were searched again, with 2.5 times the effort and other random starts, 0 of 263 species and 2 of 32 saddles came out over 4 kJ/mol lower. The largest fall in a barrier was 41 kJ/mol (13%). The reaction enthalpies moved by a mean of 0.1 kJ/mol (0.04%). That leaves out 1 whose repeat hadn't ended.", "doubts": ["Some of these results are doubtful; see the notes after them."], "products_less_reactants": {"enthalpy_at_298_K_kJ_per_mol": {"ωB97M-V": 222.3, "PBE0-D3(BJ)": 219.0, "r²SCAN-D4": 223.8, "ωB97M(2)": 264.6, "CCSD(T)": 246.2}, "agreement": "The 5 values agree on its sign. They span 46 kJ/mol, or 21% of ωB97M-V's.", "its_parts_kJ_per_mol": {"ωB97M-V electronic energy": 215.3, "spin–orbit shift": -0.5, "PBE0-D3(BJ) zero-point energy": 10.1, "heating to 298 K": -2.6}, "PBE0-D3(BJ)_entropy_at_298_K_J_per_mol_K": 121, "ωB97M-V_Gibbs_energy_at_1_bar_kJ_per_mol": {"298 K": 186, "500 K": 163, "700 K": 142}, "D3(BJ)_dispersion's_part_of_PBE0's_value_kJ_per_mol": 33.7}, "barrier": {"path": "One step, in the reactant's spin, in which one molecule of the co-reactant binds to the centre, and passes a hydrogen to the leaving ligand's donor atom. No other mechanism was searched, and one may be faster. Oxidative addition followed by reductive elimination, a common path on a centre with d electrons to spare, wasn't searched.", "search": "It's the lowest found in 24 tries with the learned potential OrbMol-v2, refined in PBE0-D3(BJ). It was followed downhill to both sides in PBE0-D3(BJ) too.", "check_against_measurements": "This kind of step is unchecked, as the check had no such case. A check on 9 measured activation energies (of β-hydride elimination from alkyls of B, Al and Ga, and of the decay of SiH4, Si2H6 and GeH4) missed its marks, as only 5 gave a saddle in PBE0. With ωB97M-V added for such saddles, 9 of the same cases give one, and ωB97M-V is off by a mean of 10 kJ/mol (6.3%), and most on Si2H6, whose saddle lies under its products. Its changes between like molecules are 83% off, and too few are clear for a verdict.", "notes": ["In enthalpy the saddle lies below the separate products, so parting those takes more than this barrier."], "from_the_separate_reactants_to_the_saddle_without_tunnelling": {"enthalpy_at_298_K_kJ_per_mol": {"ωB97M-V": 106.4, "PBE0-D3(BJ)": 99.5, "r²SCAN-D4": 96.2, "ωB97M(2)": 118.7, "CCSD(T)": 108.7}, "agreement": "The 5 values agree on its sign. They span 22 kJ/mol, or 21% of ωB97M-V's.", "its_parts_kJ_per_mol": {"ωB97M-V electronic energy": 104.2, "spin–orbit shift": 0.1, "PBE0-D3(BJ) zero-point energy": 8.3, "heating to 298 K": -6.1}, "PBE0-D3(BJ)_entropy_at_298_K_J_per_mol_K": -107, "ωB97M-V_Gibbs_energy_at_1_bar_kJ_per_mol": {"298 K": 138, "500 K": 161, "700 K": 184}, "D3(BJ)_dispersion's_part_of_PBE0's_value_kJ_per_mol": -3.3}, "saddle_in_PBE0-D3(BJ)": {"imaginary_wavenumber_cm⁻¹": 766, "breaking": [{"bond": "H–H", "length_Å": 1.505, "order": 0.15}, {"bond": "Ru–C", "length_Å": 2.211, "order": 0.53}], "forming": [{"bond": "C–H", "length_Å": 1.601, "order": 0.31}, {"bond": "Ru–H", "length_Å": 1.603, "order": 0.59}], "moving_hydrogen's_intrinsic_charge_e": 0.09, "centre's_intrinsic_charge_e": 0.64, "atoms_Å": "Ru 0.000 0.000 0.000; C 0.241 1.983 -0.948; C -0.507 3.028 -0.181; C -0.302 4.460 -0.547; C -1.331 2.621 0.780; C -1.606 1.182 1.003; C -1.956 0.783 2.412; C -2.122 0.460 -0.083; H 1.246 2.342 -1.197; H -0.241 1.795 -1.914; H 0.752 4.740 -0.456; H -0.580 4.636 -1.592; H -0.893 5.129 0.080; H -1.891 3.333 1.382; H -2.112 -0.292 2.491; H -2.885 1.283 2.711; H -1.180 1.074 3.119; H -2.351 0.981 -1.004; H -2.681 -0.452 0.091; C -0.397 -1.081 -1.968; C 0.980 -0.950 -1.744; C 1.839 -0.211 -2.727; C 1.611 -1.387 -0.541; C 0.973 -1.870 0.638; C 1.833 -2.000 1.864; C -0.416 -2.064 0.749; H -0.804 -0.537 -2.815; H -0.948 -1.966 -1.700; H 1.251 0.514 -3.290; H 2.259 -0.920 -3.446; H 2.664 0.312 -2.241; H 2.674 -1.189 -0.462; H 1.251 -1.795 2.762; H 2.687 -1.324 1.841; H 2.206 -3.026 1.935; H -0.997 -2.546 -0.019; H -0.788 -2.230 1.754; H 0.458 0.456 1.467; H 0.951 1.223 0.269"}}, "rates": {"method": "Transition-state theory for this one path, with no tunnelling or recrossing, for a free precursor molecule in 100 Pa of the co-reactant. It's capped where the step or its reverse would outrun the collisions of hard spheres 5 Å across. Oxidative addition followed by reductive elimination, a common path on a centre with d electrons to spare, wasn't searched. It's the forward rate alone, in the high-pressure limit, so a small molecule at a reactor's pressure can be far slower, and a surface far faster. The rates aren't checked against measurements, and an error of 10 kJ/mol changes one 8-fold at 300 °C. The methods share their entropies, whose error can be tenfold too, and isn't in the spread.", "200 °C": {"log10_of_the_rate_per_s": {"ωB97M-V": -11.7, "PBE0-D3(BJ)": -11.3, "r²SCAN-D4": -11.8, "ωB97M(2)": -16.3, "CCSD(T)": -14.3}, "spread_across_methods_in_powers_of_ten": 5.0, "in_ωB97M-V": {"set_by": "the products' parting", "ΔH_kJ_per_mol": 219, "log10_of_the_prefactor_of_exp(−ΔH/RT)_per_s": 12.5}}, "300 °C": {"log10_of_the_rate_per_s": {"ωB97M-V": -7.5, "PBE0-D3(BJ)": -7.2, "r²SCAN-D4": -7.6, "ωB97M(2)": -11.4, "CCSD(T)": -9.7}, "spread_across_methods_in_powers_of_ten": 4.2, "in_ωB97M-V": {"set_by": "the products' parting", "ΔH_kJ_per_mol": 217, "log10_of_the_prefactor_of_exp(−ΔH/RT)_per_s": 12.2}}, "400 °C": {"log10_of_the_rate_per_s": {"ωB97M-V": -4.6, "PBE0-D3(BJ)": -4.4, "r²SCAN-D4": -4.7, "ωB97M(2)": -7.9, "CCSD(T)": -6.5}, "spread_across_methods_in_powers_of_ten": 3.5, "in_ωB97M-V": {"set_by": "the products' parting", "ΔH_kJ_per_mol": 215, "log10_of_the_prefactor_of_exp(−ΔH/RT)_per_s": 12.1}}}, "species": [{"species": "Ru(dmpd)2", "name": "bis(2,4-dimethylpentadienyl)ruthenium", "formula": "C14H22Ru", "spin": "singlet", "spins_tried": ["singlet", "triplet", "quintet"], "starts_relaxed": {"by the learned potential": 46, "by DFT, until clearly higher": 8}, "in_PBE0-D3(BJ)": {"bonds_to_the_centre": [{"ligand": "dmpd", "count": 2, "binds": "by 5 of its 5 possible donor atoms", "distances_Å": {"Ru–C": [2.162, 2.164, 2.184, 2.186, 2.205]}, "sum_of_those_bonds'_orders": 1.92, "ligand's_intrinsic_charge_e": -0.37}], "angles_degrees": {"dmpd–Ru–dmpd": [169]}, "centre's_charge_e": {"intrinsic": 0.73, "Bader": 0.74}, "dipole_moment_D": 1.92, "highest_filled_level_eV": -5.81, "orbital_gap_eV": 5.53, "zero_point_energy_kJ_per_mol": 847.9, "entropy_at_298_K_J_per_mol_K": 517, "strongest_harmonic_infrared_bands_[cm⁻¹,km/mol]": [[1051, 56], [3043, 111], [3109, 44], [3141, 77], [3149, 63]], "atoms_Å": "Ru 0.000 0.000 0.000; C -0.209 1.812 -1.202; C 0.231 2.147 0.103; C 1.531 2.864 0.323; C -0.515 1.743 1.249; C -1.588 0.817 1.260; C -2.025 0.292 2.598; C -2.147 0.262 0.073; H 0.502 2.003 -1.999; H -1.236 1.957 -1.500; H 2.235 2.632 -0.477; H 1.369 3.946 0.308; H 1.990 2.603 1.278; H -0.093 1.999 2.216; H -2.375 -0.736 2.515; H -2.864 0.892 2.962; H -1.232 0.335 3.346; H -2.474 0.884 -0.746; H -2.782 -0.603 0.232; C 0.288 -1.395 -1.630; C 1.554 -0.838 -1.289; C 2.343 -0.100 -2.332; C 2.051 -0.807 0.038; C 1.337 -1.192 1.210; C 1.891 -0.781 2.543; C 0.100 -1.877 1.112; H -0.070 -1.135 -2.621; H 0.003 -2.389 -1.323; H 1.683 0.314 -3.095; H 3.019 -0.799 -2.833; H 2.944 0.707 -1.912; H 2.970 -0.249 0.192; H 1.085 -0.610 3.257; H 2.495 0.126 2.476; H 2.520 -1.578 2.949; H -0.021 -2.721 0.450; H -0.457 -1.974 2.039"}}, {"species": "H2", "name": "hydrogen", "formula": "H2", "smiles": "[H][H]", "spin": "singlet"}, {"species": "Ru(dmpd)H", "name": "(2,4-dimethylpentadienyl)hydridoruthenium", "formula": "C7H12Ru", "spin": "singlet", "spins_tried": ["singlet", "triplet", "quintet"], "starts_relaxed": {"by the learned potential": 38, "by DFT, until clearly higher": 5}, "in_PBE0-D3(BJ)": {"bonds_to_the_centre": [{"ligand": "dmpd", "count": 1, "binds": "by 5 of its 5 possible donor atoms", "distances_Å": {"Ru–C": [2.043, 2.043, 2.119, 2.119, 2.232]}, "sum_of_those_bonds'_orders": 2.68, "ligand's_intrinsic_charge_e": -0.21}, {"ligand": "H", "count": 1, "distances_Å": {"Ru–H": 1.644}, "bond_order": 0.71, "relaxed_force_constant_N_per_m": 206, "ligand's_intrinsic_charge_e": -0.29}], "angles_degrees": {"H–Ru–dmpd": [137]}, "centre's_charge_e": {"intrinsic": 0.51, "Bader": 0.6}, "dipole_moment_D": 2.84, "highest_filled_level_eV": -5.65, "orbital_gap_eV": 4.05, "zero_point_energy_kJ_per_mol": 439.4, "entropy_at_298_K_J_per_mol_K": 390, "strongest_harmonic_infrared_bands_[cm⁻¹,km/mol]": [[1916, 354], [3040, 42], [3106, 53], [3131, 32], [3187, 20]], "atoms_Å": "Ru 0.000 0.000 0.000; C -0.880 0.711 -1.702; C -1.362 1.507 -0.602; C -2.830 1.529 -0.289; C -0.478 2.161 0.292; C 0.907 1.876 0.382; C 1.627 2.254 1.644; C 1.594 1.113 -0.629; H -1.631 0.071 -2.160; H -0.174 1.103 -2.425; H -3.029 1.796 0.750; H -3.339 2.252 -0.934; H -3.280 0.554 -0.490; H -0.928 2.666 1.140; H 2.322 1.465 1.940; H 2.225 3.155 1.477; H 0.943 2.444 2.472; H 2.578 0.754 -0.333; H 1.550 1.384 -1.678; H 0.502 -1.439 -0.616"}}, {"species": "Hdmpd", "name": "2,4-dimethyl-1,3-pentadiene", "formula": "C7H12", "smiles": "C=C(C)C=C(C)C", "spin": "singlet"}], "notes_on_the_results": {"doubts": ["The reaction energy by ωB97M(2) lies 41 kJ/mol outside the range of ωB97M-V, PBE0-D3(BJ) and r²SCAN-D4. Either side may be wrong, as where one determinant describes a species badly."]}, "run_times": ["search over shapes, conformers and spins, with the learned potential OrbMol-v2, 4 runs (2 to 37 atoms): 10 to 693 s each on 4 vCPUs (AMD EPYC).", "PBE0-D3(BJ) relaxations and vibrations, in the DFT code (37 atoms): 1,028 s on 16 vCPUs (AMD EPYC).", "single points in four functionals, with PBE0's charges and bond orders, in the DFT code, 2 runs (37 to 39 atoms): 334 to 348 s each on 16 vCPUs (AMD EPYC).", "PBE0-D3(BJ) relaxations and vibrations, in the DFT code (2 atoms): 3 s on 4 vCPUs (AMD EPYC).", "single points in four functionals, with PBE0's charges and bond orders, in the DFT code (2 atoms): 10 s on 4 vCPUs (AMD EPYC).", "PBE0-D3(BJ) relaxations and vibrations, in the DFT code, 2 runs (19 to 20 atoms): 32 to 572 s each on 8 vCPUs (AMD EPYC).", "single points in four functionals, with PBE0's charges and bond orders, in the DFT code, 2 runs (19 to 20 atoms): 45 to 525 s each on 8 vCPUs (AMD EPYC).", "PBE0 single points without and with spin–orbit coupling, in the DFT code, 2 runs (37 to 39 atoms): 31 to 34 s each on 16 vCPUs (AMD EPYC).", "CCSD(T) in a triple-zeta basis, and MP2 in a quadruple-zeta one, in the DFT code, 2 runs (37 to 39 atoms): 206 to 220 s each on one H200.", "PBE0 single points without and with spin–orbit coupling, in the DFT code, 2 runs (2 to 19 atoms): 3 to 7 s each on 4 vCPUs (AMD EPYC).", "CCSD(T) in a triple-zeta basis, and MP2 in a quadruple-zeta one, in the DFT code (2 atoms): 3 s on 4 vCPUs (AMD EPYC).", "PBE0 single points without and with spin–orbit coupling, in the DFT code (20 atoms): 32 s on 8 vCPUs (AMD EPYC).", "CCSD(T) in a triple-zeta basis, and MP2 in a quadruple-zeta one, in the DFT code (20 atoms): 305 s on 32 vCPUs (AMD EPYC).", "CCSD(T) in a triple-zeta basis, and MP2 in a quadruple-zeta one, in the DFT code (19 atoms): 115 s on 16 vCPUs (AMD EPYC).", "search for the saddle point, with the learned potential OrbMol-v2 (39 atoms): 1,170 s on 4 vCPUs (AMD EPYC).", "PBE0-D3(BJ) saddle search and vibrations, in the DFT code (39 atoms): 761 s on 16 vCPUs (AMD EPYC)."]}